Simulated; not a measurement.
{"formula": "Ta8Cr", "space_group": "I4/mmm", "property": "magnetic ground state among collinear orders", "method": {"name": "r²SCAN", "program": "dft", "known_error": "On metals of V to Ni other than oxides and halides in our tests, it told rightly whether a magnet has a net moment or is an antiferromagnet in 82 of 96, made strong magnets' net moments 14% too large on average, and gave moments to 13 of 22 that have no magnetic order. Its competing phases and elements may have used any of our builds. Put on one zero, their energies agreed within 0.13 meV per atom in nine of ten, but about one magnetic run in fifty ended in another state."}, "notes": ["The moments are spins alone, and a site's is that within a sphere whose radius is about 0.4 of its atom's shortest bond.", "A label such as Ta1 counts that element's sites, in the structure's order.", "The values with spin–orbit coupling rest on a further run, with no atom moved and the spins started along c. All the others leave it out.", "r²SCAN puts the magnetic metals Cr, Fe and Co too low in energy beside many of their compounds, so one that has been made can seem unstable, most of all where that element is among its competing phases.", "Plain r²SCAN's moments in the antiferromagnetic metals that we tested were about right where the measured ones are large, but 1 to 2 μB too high where those are about 2 μB or less. Plain r²SCAN also gives moments, small or large, to many metals that have no magnetic order."], "caution": "Some of these results are doubtful; see the notes after them.", "structure": {"cell": {"a": 9.789, "c": 3.28}, "sites": [["Ta", "8h", 0.3377, 0.3377, 0], ["Ta", "8i", 0.3318, 0, 0], ["Cr", "2a", 0, 0, 0]], "relaxed_in": "r²SCAN", "starting_structure": "a calculated one from the Alexandria database"}, "values": {"magnetic_order": "antiferromagnetic", "kind_of_order_is_decided_in_this_method": true, "net_moment_μB_per_formula_unit": 0.0, "site_moments_μB": {"Ta1": [0.12, -0.12, 0.0], "Ta2": [0.05, -0.05, 0.0], "Cr": [1.92, -1.92]}, "with_spin_orbit": {"sizes_of_spin_moments_μB": {"Cr": 1.98}}, "without_it_on_the_same_k_points": {"sizes_of_spin_moments_μB": {"Cr": 1.96}}, "list_of_orders": [{"order": "parallel spins (1.3 μB on Cr)", "energy_meV_per_magnetic_atom": 0}, {"order": "the ground state's order (spins opposed in half of the Cr–Cr pairs at 3.25 Å and 3/4 at 7.13 Å)", "energy_meV_per_magnetic_atom": 1.9}, {"order": "spins opposed in none of the Cr–Cr pairs at 3.25 Å and half at 7.13 Å (1.3 μB on Cr)", "energy_meV_per_magnetic_atom": 3.2}, {"order": "spins opposed in none of the Cr–Cr pairs at 3.25 Å and all at 7.13 Å (1.3 μB on Cr)", "energy_meV_per_magnetic_atom": 7.7}, {"order": "spins opposed in all of the Cr–Cr pairs at 3.25 Å and half at 7.13 Å (1.1 μB on Cr)", "energy_meV_per_magnetic_atom": 22}]}, "ground_state": {"method": "r²SCAN", "program": "dft", "energy_above_hull_meV_per_atom": 62}, "notes_on_the_results": {"notes": ["By their coarse meshes of k-points, the list's energies can be several meV off.", "Spins are opposed in half of the Cr–Cr pairs at 3.28 Å.", "This is the lowest state found from 12 collinear starts. The list's distances and energies, per Cr, are from rougher runs with fewer k-points, on the structure relaxed from parallel spins. With the two compared states relaxed and with the full k-points, this state lies 8.4 meV per Cr below parallel spins. The list leaves out further states, from +11.0 up.", "In its magnetic order, a distortion shifts atoms by up to 0.04 Å, which is averaged out in the structure that is given."]}}